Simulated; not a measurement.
{"material": "amorphous In₆₄Sn₂₉Ga₇ oxide", "nominal_atomic_percent": {"Ga": 2.65, "In": 24.2, "O": 62.19, "Sn": 10.96}, "how_its_cells_were_made": "The learned potential PET-MAD-S 1.6 cooled 6 melts of about 100 atoms (starting temperature 3500 to 3900 K) at 78 to 260 K/ps, with its pressure corrected to DFT's, to 45% of their starting temperature, and then to 300 K in a few ps. VASP, in r²SCAN+rVV10 without spin, then relaxed each glass's atoms and volume at 0 K. Springs kept the hot anions from pairing. So fast a quench leaves more disorder than a real glass has, and the composition may really crystallise or unmix.", "cell": "Number 2 of 6. One cell's values scatter about the glass's.", "atoms_in_the_cell": {"Ga": 2, "In": 24, "O": 61, "Sn": 11}, "structure": {"method": "A learned potential's quench, last relaxed in r²SCAN+rVV10 by our DFT code.", "cubic_cell_side_angstrom": 10.905, "positions_angstrom": {"Ga": [[0.41, 8.61, 10.7], [2.6, 2.9, 6.77]], "In": [[7.32, 2.19, 3.47], [5.56, 5.83, 10.85], [8.5, 4.1, 0.7], [2.13, 10.62, 4.21], [4.9, 4.92, 6.08], [2.57, 10.7, 1.08], [6.16, 9.7, 10.48], [10.88, 4.17, 9.02], [0.04, 2.01, 1.13], [0.32, 8.07, 3.19], [8.94, 9.45, 8.23], [7.88, 7.6, 2.51], [3.25, 7.53, 1.46], [8.1, 1.46, 9.52], [2.04, 9.83, 7.74], [2.32, 6.98, 9.15], [8.9, 10.23, 1.33], [0.82, 2.71, 4.12], [0.49, 5.37, 1.21], [7.33, 4.08, 8.21], [9.29, 4.95, 3.98], [5.4, 10.42, 2.63], [5.02, 1.33, 7.99], [4.08, 2.22, 4.23]], "O": [[7.89, 8.89, 6.34], [3.47, 1.67, 0.59], [1.89, 9.12, 9.75], [6.74, 5.75, 9.18], [9.69, 5.35, 10.38], [0.3, 4.55, 4.84], [6.96, 9.31, 1.6], [10.83, 9.4, 1.36], [9.54, 2.51, 10.63], [5.16, 4.21, 1.2], [9.34, 3.55, 7.79], [7.11, 6.4, 4.03], [0.36, 9.66, 4.6], [10.59, 1.44, 5.42], [5.88, 0.8, 9.9], [9.01, 1.07, 2.54], [2.32, 1.69, 5.35], [2.64, 3.72, 3.54], [3.86, 6.81, 10.46], [2.27, 9.06, 2.52], [2.8, 4.72, 6.29], [8.53, 3.15, 4.87], [7.13, 8.42, 9.21], [1.19, 7.18, 5.14], [7.1, 2.09, 7.6], [3.11, 9.83, 5.82], [1.14, 0.78, 10.77], [6.96, 4.93, 6.39], [1.79, 6.31, 2.61], [3.58, 0.54, 2.99], [9.36, 6.62, 5.33], [0.74, 0.99, 2.9], [4.29, 3.02, 9.4], [5.45, 3.81, 4.24], [2.96, 0.72, 8.39], [5.85, 0.91, 4.4], [7.03, 3.25, 10.3], [9.72, 8.32, 9.91], [4.39, 9.57, 0.84], [0.04, 8.95, 7.42], [2.99, 7.9, 7.45], [8.91, 6.8, 7.79], [7.57, 6.4, 0.73], [9.28, 0.58, 7.96], [5.17, 6.8, 1.95], [0.76, 5.97, 8.14], [5.54, 7.05, 6.63], [1.22, 3.69, 10.77], [8.27, 10.53, 10.35], [1.24, 6.97, 0.15], [5.56, 10.38, 7.3], [9.01, 9.23, 3.31], [9.85, 6.55, 2.51], [1.45, 2.91, 8.18], [4.46, 2.75, 6.53], [8.22, 0.46, 5.25], [7.62, 4.19, 2.56], [5.5, 9.07, 4.43], [6.2, 1.43, 1.8], [3.95, 6.43, 4.58], [10.38, 3.79, 2.19]], "Sn": [[7.52, 6.89, 6.19], [5.81, 5.2, 2.92], [2.11, 5.48, 4.48], [10.79, 7.08, 6.7], [8.36, 6.87, 9.77], [4.11, 8.11, 5.76], [6.57, 10.29, 5.66], [5.31, 2.39, 0.23], [2.41, 2.16, 9.82], [9.86, 0.05, 4.11], [8.97, 1.99, 6.5]]}}, "density": {"method": "The volume that VASP's r²SCAN+rVV10 gave after the learned potential's quench.", "known_error": "It was 4% from the measured density (root mean square) in 45 oxide glasses and dense films.", "g_per_cm3": 6.63}, "thermal_conductivity": {"method": "Calculated by the harmonic theory of Allen and Feldman, in r²SCAN+rVV10 without spin, by our plane-wave PAW DFT code. That relaxed the cell's atoms again at its volume, to 0.003 eV/Å, and found its force constants by perturbation theory, at 500 eV and Γ. They were interpolated to 4×4×4 wavevectors, with the long-ranged forces of the Born charges. A mode's diffusivity sums its couplings to the others by the heat flux, and we gave that sum's delta function a Gaussian's standard deviation of 1.1 meV, which is four spacings of the lower half of the modes. The modes have Bose–Einstein statistics, and the structure is frozen at every temperature. Anharmonicity, the long free paths of sound waves, any electrons' heat and a film's interfaces are left out.", "known_error": "It usually reads low, and it failed its check on films. For about 55 bulk oxide glasses at room temperature, it gave a median 0.8 of the measured value, and 0.65 to 1.1 for eight in ten. About a quarter of those were measured as diffusivities, which we multiplied by our own heat capacities. For 19 oxide and nitride films the median was 0.8 too, but that range was 0.5 to 1.6, and it predicted the changes between one laboratory's films no better than assuming none. In–Zn and In–Ga–Zn oxides read 0.45 to 0.75, and no oxide of Hf or Zr could be checked. Other temperatures are nearly unchecked, and the cold values can be much lower still, as Si₃N₄'s was at 100 K.", "at_300_k_w_per_m_k": 0.748, "along_x_y_and_z_at_300_k_w_per_m_k": [0.765, 0.755, 0.722], "by_temperature_w_per_m_k": {"100 K": 0.415, "150 K": 0.547, "200 K": 0.639, "250 K": 0.703, "300 K": 0.748, "400 K": 0.801, "500 K": 0.83, "600 K": 0.847}}, "dielectric_response": {"method": "Perturbation theory in r²SCAN+rVV10 by our DFT code, on a shifted 2×2×2 mesh, with the ions' part from the harmonic modes at Γ. One soft mode can dominate that part in a cell.", "known_error": "These weren't themselves checked against measurements. In 356 oxide cells both constants were a median 2% above those of a method in VASP, whose static constant erred by about 25% against measured oxides. That one was 1.6 to 1.8 times too high for five of nine films with much La or Zr, and only 0.4 to 0.6 of the four highest measured constants, those of Nb₂O₅, SrTa₂O₆, LaLuO₃ and a bismuth borate.", "electronic_dielectric_constant": 4.35, "static_dielectric_constant": 15.2, "mean_born_charges_e": {"Ga": 2.84, "In": 3.27, "O": -2.1, "Sn": 4.0}}, "notes_on_the_results": {"remarks": ["3 of the 6 melts showed Bragg peaks at first, and ended amorphous only when cooled again, faster."]}, "run_times": ["r²SCAN+rVV10 relaxation, perturbation theory with a field and Allen–Feldman sums in our DFT code (98 atoms): 616 s on 16 vCPUs (AMD EPYC)."]}